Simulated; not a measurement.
{"formula": "SrNiGe", "space_group": "P2_13", "property": "plasma frequency and Fermi velocity", "method": {"name": "r²SCAN", "program": "The DFT code and BoltzTraP2 26.3.1", "known_error": "In our tests on 28 metals, its plasma frequencies missed the measured ones by 13% in the median and were mostly too high, most of all in the magnets Fe and FeSn, at 1.7 and 2.6 times the measured."}, "notes": ["BoltzTraP2 interpolated the bands from 60 irreducible k-points. The sums over the Fermi surface are at 300 K, without spin–orbit coupling. The plasma frequency is Drude's, unscreened. All electrons are taken to have one mean free path λ, which isn't calculated. Correlations that make electrons heavier are left out."], "structure": {"cell": {"a": 6.389}, "sites": [["Sr", "4a", 0.1106, 0.1106, 0.1106], ["Ni", "4a", 0.8403, 0.8403, 0.8403], ["Ge", "4a", 0.4072, 0.4072, 0.4072]], "relaxed_in": "r²SCAN", "starting_structure": "a calculated one from the Alexandria database"}, "values": {"plasma_frequency_eV": 2.45, "rms_fermi_velocity_1e5_m_per_s": 4.86, "resistivity_times_mean_free_path_1e-16_ohm_m2": 40.2}, "ground_state": {"method": "r²SCAN", "program": "dft", "energy_above_hull_meV_per_atom": 0, "magnetic_order": "none"}, "notes_on_the_results": {"notes": ["On their own k-mesh, these sums have 0.21 states per eV and atom at the Fermi level."]}, "run_times": {"this_property": ["r²SCAN single point with band energies (12 atoms, 250 k-points, bands at 22 k-points): 15 s on 4 vCPUs (AMD EPYC).", "r²SCAN single point with band energies, 2 runs (12 atoms, 250 k-points): 22 s (bands at 60 k-points) and 57 s (bands at 320 k-points) on 16 vCPUs (Intel Xeon).", "BoltzTraP2, band interpolation and Boltzmann transport, 2 runs (12 atoms, 6 bands): 3 s (60 irreducible k-points) and 4 s (22 irreducible k-points) on 4 vCPUs (Intel Xeon).", "Together these used 23 vCPU-minutes."]}}